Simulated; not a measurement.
{"formula": "La3Ag4In4", "space_group": "Immm", "property": "relaxed structure and formation energy", "method": {"name": "r²SCAN", "program": "dft", "known_error": "On alloys and other crystals with few anions or none in our tests, it missed measured formation enthalpies by 0.05 eV per atom and volumes by 1.5% on average. Its competing phases and elements may have used any of our builds. Put on one zero, their energies agreed within 0.13 meV per atom in nine of ten, but about one magnetic run in fifty ended in another state."}, "notes": ["A learned potential took the relaxation's first steps, and DFT finished it. No distortion of lower symmetry was looked for, except any that an order of spins or orbitals brings, so the crystal may be unstable against one.", "The hull is built from a list of measured and predicted phases of these elements, in the same method. Most of those were relaxed by a learned potential and then loosely by DFT, which in a few left the potential's cell as it was.", "In our tests the cohesive energies of 22 transition metals missed by 0.4 eV per atom on average, and a compound carries its elements' errors in proportion.", "The states at the Fermi level are averaged over about 0.1 eV.", "A label such as La1 counts that element's sites, in the structure's order.", "The formation energy is relative to double hcp La, fcc Ag and tetragonal In.", "Our list of phases has no other structure of this formula, so none was compared."], "caution": "Some of these results are doubtful; see the notes after them.", "values": {"formation_energy_eV_per_atom": -0.425, "energy_above_hull_meV_per_atom": 74, "cohesive_energy_eV_per_atom": 3.41, "band_gap_eV": 0.0, "states_at_fermi_level_per_eV_per_atom": 0.67, "unenhanced_sommerfeld_coefficient_mJ_per_K2_per_mol_of_atoms": 1.57, "density_g_per_cm3": 7.8, "volume_Å3_per_atom": 25.3, "magnetic_order": "ferromagnetic", "kind_of_order_is_decided_in_this_method": false, "net_moment_μB_per_formula_unit": 0.99, "dimensions_of_bonding": 3, "is_polar": false, "nearest_neighbours_Å": {"Ag–In": 2.81, "La–Ag": 3.32, "La–In": 3.34}, "neighbours": {"La1": "6 Ag (4 at 3.32 and 2 at 3.40 Å) and 8 In at 3.85 Å", "La2": "6 In (4 at 3.34 and 2 at 3.54 Å), 6 Ag (4 at 3.39 and 2 at 3.41 Å) and 1 La at 3.99 Å", "Ag1": "2 In at 2.81 Å, 1 Ag at 2.86 Å and 6 La (2 at 3.32 and 4 at 3.39 Å)", "Ag2": "6 In (4 at 2.86 and 2 at 2.92 Å) and 3 La (1 at 3.40 and 2 at 3.41 Å)", "In": "4 Ag (1 at 2.81, 2 at 2.86 and 1 at 2.92 Å), 1 In at 2.98 Å and 5 La (2 at 3.34, 1 at 3.54 and 2 at 3.85 Å) [2 more In at 3.53 Å]"}, "lowest_mixture_of_other_formulas": [{"formula": "La2AgIn3", "space_group": "P3m1", "share_of_atoms": 0.545, "formation_energy_eV_per_atom": -0.631, "structure_is_from": "our own calculations"}, {"formula": "LaAg4In", "space_group": "F-43m", "share_of_atoms": 0.364, "formation_energy_eV_per_atom": -0.29, "structure_is_from": "Alexandria"}, {"formula": "LaAgIn", "space_group": "Imm2", "share_of_atoms": 0.091, "formation_energy_eV_per_atom": -0.546, "structure_is_from": "Alexandria"}], "energy_above_that_mixture_meV_per_atom": 74}, "structure": {"cell": {"a": 4.67, "b": 7.562, "c": 15.762}, "sites": [["La", "2a", 0, 0, 0], ["La", "4j", 0.5, 0, 0.3734], ["Ag", "4h", 0, 0.1888, 0.5], ["Ag", "4i", 0, 0, 0.2157], ["In", "8l", 0, 0.303, 0.3302]], "relaxed_in": "r²SCAN", "before_relaxation": {"source": "a calculated one from the Alexandria database", "space_group": "Immm", "cell": {"a": 4.695, "b": 7.572, "c": 15.907}, "sites": [["La", "2a", 0, 0, 0], ["La", "4j", 0.5, 0, 0.3712], ["Ag", "4h", 0, 0.1884, 0.5], ["Ag", "4i", 0, 0, 0.2149], ["In", "8l", 0, 0.3013, 0.3309]]}}, "notes_on_the_results": {"notes": ["The magnetic order is undecided, since the lowest states are too close to rank with confidence. DFT often gives a metal weak moments that the real one lacks, so this one's may not be real."]}, "run_times": {"relaxation_and_ground_state": ["The learned potential PET-MAD, first guess at the structure, which DFT may not use (11 atoms): 17 s on 4 vCPUs (AMD EPYC).", "r²SCAN single point, 7 runs (11 atoms): from 17 s (135 k-points, light settings) to 53 s (135 k-points, spin-polarised, light settings) on 4 vCPUs (AMD EPYC), summing to 3.2 min.", "r²SCAN single point, 5 runs: from 11 s (11 atoms, 384 k-points) to 49 s (11 atoms, 384 k-points, spin-polarised) on 16 vCPUs (AMD EPYC), summing to 2.9 min.", "r²SCAN relaxation, 2 runs (11 atoms, 135 k-points): 9 s (4 steps) and 23 s (spin-polarised, 5 steps) on 16 vCPUs (AMD EPYC).", "r²SCAN single point with band energies (11 atoms, 384 k-points, bands at 175 k-points, spin-polarised): 49 s on 16 vCPUs (AMD EPYC).", "Together these used 82 vCPU-minutes."]}}